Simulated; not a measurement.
{"formula": "Ag2NiScF7", "space_group": "Imm2", "property": "surface energy and band edges", "of": {"face": "(0 1 3)", "terminations": ["2 F, with F at 0.09 Å and AgSc at 0.28 Å beneath it as cut", "2 F, with F at 0.11 Å and F at 0.19 Å beneath it as cut"]}, "method": {"name": "r²SCAN+U (U = 2.4 eV on Ni) on a slab", "program": "dft"}, "notes": ["The cut parts a slightly buckled plane of atoms, and a face that ends in the whole plane can have very different values.", "The cut breaks 6.6 Ag–F (2.35 to 2.66 Å), 5.0 Ni–F (2.00 Å) and 1.7 Sc–F (2.04 Å) bonds per nm², besides 1.7 Ag–F (2.77 Å) contacts, for the two new faces together.", "The slab's two sides differ, so its energy and stress are their means, and any pair of numbers is in the order of the terminations.", "With a U, the d or f electrons at a face may have several states, and no other was sought.", "The slab is bare and stoichiometric. A learned potential (PET-OMat) chose its cut.", "The remaining notes are on the crystal's structure and ground state.", "In our tests on five chlorides and bromides, the gap in r²SCAN with a U was up to 1.5 eV too narrow. We have tested no fluoride, whose gap may be several eV too narrow.", "r²SCAN+U can choose the wrong magnetic order, or give one to a crystal that really has none."], "caution": "Some of these results are doubtful; see the notes after them.", "values": {"mean_surface_energy_J_per_m2": null, "ionisation_energy_eV": null, "electron_affinity_eV": null}, "structure": {"cell": {"a": 7.432, "b": 10.525, "c": 7.778}, "sites": [["Ag", "4c", 0.2421, 0, 0], ["Ag", "4d", 0, 0.2658, 0.2105], ["Ni", "4c", 0.2481, 0, 0.4618], ["Sc", "4d", 0, 0.2481, 0.7148], ["F", "2a", 0, 0, 0.371], ["F", "2b", 0, 0.5, 0.0482], ["F", "4d", 0, 0.1545, 0.944], ["F", "4d", 0, 0.3487, 0.4907], ["F", "8e", 0.1978, 0.1325, 0.6392], ["F", "8e", 0.1999, 0.3666, 0.7848]], "relaxed_in": "r²SCAN+U (U = 2.4 eV on Ni)", "starting_structure": "a calculated one from the Materials Cloud three-dimensional crystals database, as copied in the data set Massive Atomic Diversity", "slab": {"atoms": 154, "thickness_A": 17.6, "surface_cell": {"a": 7.43, "b": 16.68, "gamma": 77.1}}}, "ground_state": {"method": "r²SCAN+U", "program": "dft", "energy_above_hull_meV_per_atom": 13, "magnetic_order": "antiferromagnetic"}, "notes_on_the_results": {"notes": ["As cut, the slab has an electric field inside, from a polar cut or from charge that passes between its sides, and it wasn't relaxed. Another termination of this face needn't have one. Such a field tilts a slab's levels, and makes its energy depend on its thickness. So its figures are unreliable, and none is given as a value."], "on_the_method": {"known_error": "None applies, since it gives no value."}}, "run_times": {"this_property": ["The learned potential PET-OMat, first guess at the structure, which DFT may not use (22 atoms): 11 s on 4 vCPUs (AMD EPYC).", "The learned potential PET-OMat, screening and relaxations of candidate slabs, 6 runs: from 9 s (at most 96 atoms) to 11 min (at most 96 atoms, 11 faces) on 16 vCPUs (AMD EPYC), summing to 25 min.", "r²SCAN+U single point, 22 runs (spin-polarised): from 23 s (22 atoms, 42 k-points) to 34 min (154 atoms, 9 k-points, cell with vacuum) on 16 vCPUs (Intel Xeon), summing to 2.8 h.", "r²SCAN+U single point (22 atoms, 36 k-points, spin-polarised): 86 s on 4 vCPUs (Intel Xeon).", "r²SCAN+U single point, 2 runs (132 atoms, spin-polarised, cell with vacuum): 13 min (32 k-points) and 13 min (36 k-points) on 32 vCPUs (Intel Xeon).", "r²SCAN+U relaxation in a fixed cell, 4 runs (6 k-points, spin-polarised, cell with vacuum): from 9.4 min (88 atoms, 14 steps) to 17 min (132 atoms, 10 steps) on 16 vCPUs (Intel Xeon), summing to 51 min.", "r²SCAN+U single point with band energies, 2 runs (132 atoms, 6 k-points, bands at 17 k-points, spin-polarised, cell with vacuum): 17 to 24 min each on 16 vCPUs (Intel Xeon).", "r²SCAN+U single point with band energies (22 atoms, 3×3×3 k-mesh, bands at 1 k-point, spin-polarised): 57 s on 4 vCPUs (Intel Xeon).", "HSE06 single point with band energies (22 atoms, 3×3×3 k-mesh, bands at 1 k-point, spin-polarised): 96 s on 16 vCPUs (AMD EPYC).", "Together these used 91 vCPU-hours.", "These runs were for 9 cuts of its faces together."]}}